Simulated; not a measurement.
{"formula": "Tl2MnBr5", "space_group": "Cm", "property": "band gap", "method": {"name": "HSE06, without phonons or spin–orbit coupling, but for the values that name the coupling", "program": "dft", "known_error": "In our tests on 44 magnetic insulators of 3d metals, HSE06 missed the measured gap, mostly an edge of absorption, by 0.7 eV on average, and was usually too wide."}, "notes": ["The least direct gap is taken within one spin.", "HSE06's band edges were sought on its k-mesh, at points where the ground state's bands lie at or near their edges, and where its own levels pointed to a narrower gap. So a place that symmetry doesn't fix is usually taken from those bands, and is only rough.", "HSE06 can hold up moments and open a false gap in a compound that is really a metal, as many with one d electron or a mixed valence are.", "That is with the moments along c, and is only an estimate, since a magnet's band edges may be other states in the two methods.", "Coordinates of k are in the reciprocal axes of the conventional cell.", "The remaining notes are on the crystal's structure and ground state.", "r²SCAN+U+rVV10 can choose the wrong magnetic order, or give one to a crystal that really has none."], "structure": {"cell": {"a": 11.669, "b": 7.47, "c": 7.697, "beta": 128.66}, "sites": [["Tl", "2a", 0, 0, 0], ["Tl", "2a", 0.4981, 0, 0.4499], ["Mn", "2a", 0.2217, 0, 0.6822], ["Br", "2a", 0.9509, 0, 0.3828], ["Br", "4b", 0.2413, 0.2307, 0.9299], ["Br", "4b", 0.2826, 0.232, 0.5215]], "relaxed_in": "r²SCAN+U+rVV10 (U = 1.7 eV on Mn)", "starting_structure": "a calculated one from the Open Quantum Materials Database"}, "values": {"band_gap_eV": 1.18, "gap_type": "indirect", "valence_top_at": "near k = (0.67, 0, −0.33)", "conduction_bottom_at": "zone-boundary point k = (0.5, 0.5, −0.5)", "least_direct_gap_eV": 1.33, "least_direct_gap_at": "zone-boundary point k = (0.5, 0.5, −0.5)", "band_gap_with_spin_orbit_eV": 1.16, "sizes_of_the_largest_moments_within_atomic_spheres_μB": {"Mn": 3.94}}, "ground_state": {"method": "r²SCAN+U+rVV10", "program": "dft", "energy_above_hull_meV_per_atom": 93, "band_gap_eV": 0.57, "band_gap_with_spin_orbit_eV": 0.54, "magnetic_order": "ferromagnetic"}, "notes_on_the_results": {"notes": ["Both edges belong to the majority spin.", "The gap with spin–orbit coupling is HSE06's, less the 0.02 eV that the coupling takes from the gap in r²SCAN+U+rVV10 on this structure.", "The remaining notes are on the crystal's structure and ground state.", "The crystal's relaxation began in space group I4mm with 8 atoms in the primitive cell, and didn't keep that symmetry."]}, "run_times": {"this_property": ["HSE06 single point with band energies (8 atoms, 3×3×3 k-mesh, bands at 8 k-points, spin-polarised): 55 s on 16 vCPUs (Intel Xeon)."]}}